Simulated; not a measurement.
{"formula": "Ti4TaB6", "space_group": "Cmmm", "property": "relaxed structure and formation energy", "method": {"name": "r²SCAN", "program": "dft", "known_error": "On alloys and other crystals with few anions or none in our tests, it missed measured formation enthalpies by 0.05 eV per atom and volumes by 1.5% on average. Its competing phases and elements may have used any of our builds. Put on one zero, their energies agreed within 0.13 meV per atom in nine of ten, but about one magnetic run in fifty ended in another state."}, "notes": ["A learned potential took the relaxation's first steps, and DFT finished it. No distortion of lower symmetry was looked for, except any that an order of spins or orbitals brings, so the crystal may be unstable against one.", "The values with spin–orbit coupling rest on a further run, with no atom moved. All the others leave it out.", "The hull is built from a list of measured and predicted phases of these elements, in the same method. Most of those were relaxed by a learned potential and then loosely by DFT, which in a few left the potential's cell as it was.", "In our tests the cohesive energies of 22 transition metals missed by 0.4 eV per atom on average, and a compound carries its elements' errors in proportion.", "The states at the Fermi level are averaged over about 0.1 eV.", "A label such as Ti1 counts that element's sites, in the structure's order.", "The formation energy is relative to ω-Ti (lower in r²SCAN than its usual form), bcc Ta and α-rhombohedral B.", "Our list of phases has no other structure of this formula, so none was compared."], "structure": {"cell": {"a": 3.05, "b": 22.283, "c": 3.278}, "sites": [["Ti", "4i", 0, 0.3848, 0], ["Ti", "4j", 0, 0.1949, 0.5], ["Ta", "2a", 0, 0, 0], ["B", "4i", 0, 0.2719, 0], ["B", "4j", 0, 0.0832, 0.5], ["B", "4j", 0, 0.4591, 0.5]], "relaxed_in": "r²SCAN", "before_relaxation": {"source": "a calculated one from the Open Quantum Materials Database", "space_group": "Cmmm", "cell": {"a": 3.053, "b": 22.29, "c": 3.284}, "sites": [["Ti", "4i", 0, 0.3842, 0], ["Ti", "4j", 0, 0.1948, 0.5], ["Ta", "2a", 0, 0, 0], ["B", "4i", 0, 0.2718, 0], ["B", "4j", 0, 0.0832, 0.5], ["B", "4j", 0, 0.4589, 0.5]]}}, "values": {"formation_energy_eV_per_atom": -0.922, "energy_above_hull_meV_per_atom": 41, "cohesive_energy_eV_per_atom": 6.73, "band_gap_eV": 0.0, "states_at_fermi_level_per_eV_per_atom": 0.41, "unenhanced_sommerfeld_coefficient_mJ_per_K2_per_mol_of_atoms": 0.96, "density_g_per_cm3": 6.52, "volume_Å3_per_atom": 10.13, "magnetic_order": "none", "formation_energy_with_spin_orbit_eV_per_atom": -0.921, "band_gap_with_spin_orbit_eV": 0.0, "states_at_fermi_level_with_spin_orbit_per_eV_per_atom": 0.41, "dimensions_of_bonding": 3, "is_polar": false, "nearest_neighbours_Å": {"B–B": 1.79, "Ti–B": 2.33, "Ta–B": 2.42}, "neighbours": {"Ti1": "7 B (2 at 2.33, 4 at 2.35 and 1 at 2.52 Å), 8 Ti (4 at 2.86, 2 at 3.05 and 2 at 3.28 Å) and 2 Ta at 2.99 Å", "Ti2": "7 B (4 at 2.36, 2 at 2.37 and 1 at 2.49 Å) and 10 Ti at 2.86 to 3.28 Å", "Ta": "12 B (8 at 2.42 and 4 at 2.47 Å), 4 Ti at 2.99 Å and 4 Ta (2 at 3.05 and 2 at 3.28 Å)", "B1": "2 B at 1.81 Å (115° apart) and 7 Ti (4 at 2.36, 2 at 2.37 and 1 at 2.52 Å)", "B2": "2 B at 1.79 Å (117° apart), 5 Ti (4 at 2.35 and 1 at 2.49 Å) and 2 Ta at 2.47 Å", "B3": "3 B (2 at 1.79 and 1 at 1.82 Å), 2 Ti at 2.33 Å and 4 Ta at 2.42 Å"}, "lowest_mixture_of_other_formulas": [{"formula": "Ti3B4", "space_group": "Immm", "share_of_atoms": 0.636, "formation_energy_eV_per_atom": -0.993, "structure_is_from": "the Materials Project"}, {"formula": "TiTaB2", "space_group": "Amm2", "share_of_atoms": 0.364, "formation_energy_eV_per_atom": -0.912, "structure_is_by_analogy": true}], "energy_above_that_mixture_meV_per_atom": 41}, "notes_on_the_results": {"notes": ["The relaxed crystal is itself among the listed phases, one from OQMD.", "No lower state came from starting with parallel or opposed spins."]}, "run_times": {"relaxation_and_ground_state": ["The learned potential PET-MAD, first guess at the structure, which DFT may not use (11 atoms): 16 s on 4 vCPUs (AMD EPYC).", "r²SCAN single point, 9 runs (11 atoms): from 10 s (432 k-points, light settings) to 26 s (432 k-points, spin-polarised, light settings) on 4 vCPUs (AMD EPYC), summing to 2.5 min.", "r²SCAN single point, 3 runs: from 7 s (11 atoms, 960 k-points) to 31 s (22 atoms, 240 k-points, spin-polarised, light settings) on 16 vCPUs (AMD EPYC), summing to 53 s.", "r²SCAN relaxation (11 atoms, 495 k-points, 6 steps): 11 s on 16 vCPUs (AMD EPYC).", "r²SCAN single point with band energies (11 atoms, 560 k-points, bands at 429 k-points): 9 s on 16 vCPUs (AMD EPYC).", "r²SCAN single point with density of states (11 atoms, 200 k-points, 1,600-point k-mesh for the density of states): 13 s on 16 vCPUs (AMD EPYC).", "r²SCAN+SOC single point with density of states (11 atoms, 200 k-points, 1,600-point k-mesh for the density of states): 24 s on 16 vCPUs (AMD EPYC).", "Together these used 40 vCPU-minutes."]}}